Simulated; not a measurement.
{"formula": "Ca6Pd2In", "space_group": "Immm", "property": "magnetic ground state among collinear orders", "method": {"name": "r²SCAN", "program": "dft", "known_error": "On metals with no moment on V to Ni or in an f shell in our tests, it told rightly whether a magnet has a net moment or is an antiferromagnet in 4 of 7, gave moments to 7 of 18 that have no magnetic order, and made weak magnets' moments several times too large. Its competing phases and elements may have used any of our builds. Put on one zero, their energies agreed within 0.13 meV per atom in nine of ten, but about one magnetic run in fifty ended in another state."}, "notes": ["The moments are spins alone, and a site's is that within a sphere whose radius is about 0.4 of its atom's shortest bond.", "A label such as Ca1 counts that element's sites, in the structure's order."], "caution": "Some of these results are doubtful; see the notes after them.", "structure": {"cell": {"a": 9.689, "b": 9.891, "c": 11.058}, "sites": [["Ca", "8l", 0, 0.3066, 0.2423], ["Ca", "8m", 0.1843, 0, 0.1619], ["Ca", "8n", 0.2916, 0.3214, 0], ["Pd", "4g", 0, 0.1835, 0], ["Pd", "4i", 0, 0, 0.3715], ["In", "2b", 0, 0.5, 0.5], ["In", "2d", 0.5, 0, 0.5]], "relaxed_in": "r²SCAN", "starting_structure": "a calculated one from the Alexandria database"}, "values": {"magnetic_order": "ferromagnetic", "kind_of_order_is_decided_in_this_method": true, "net_moment_μB_per_formula_unit": 0.69, "magnetisation_T": 0.03, "site_moments_μB": {"Ca1": 0.03, "In1": 0.07, "In2": 0.09}, "spin_polarisation_at_fermi_level_percent": -33, "list_of_orders": [{"order": "parallel spins", "energy_meV_per_magnetic_atom": 0}, {"order": "no moments", "energy_meV_per_magnetic_atom": 8.5}]}, "ground_state": {"method": "r²SCAN", "program": "dft", "energy_above_hull_meV_per_atom": 33}, "notes_on_the_results": {"notes": ["By their coarse meshes of k-points, the list's energies can be several meV off.", "The polarisation is averaged over about 0.1 eV, and is negative since it favours the minority spin.", "DFT often gives a metal weak moments that the real one lacks, so this one's may not be real.", "This is the lowest state found from six collinear starts. The list's distances and energies, per In, are from rougher runs with fewer k-points, on the structure relaxed from parallel spins. With the full k-points, and relaxed only where that promised a gain, the best other state lies 12.0 meV per In higher. Most of the moment lies outside the spheres of the atoms that count as magnetic, so these energies aren't couplings between those atoms' spins."]}}